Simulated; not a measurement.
{"formula": "NaSrCrF6", "space_group": "P2_1/c", "property": "dielectric response", "method": {"name": "r²SCAN+U (U = 1 eV on Cr) finite displacements for the vibrations and the Born charges, by forces and Berry phases, and HSE06 perturbation theory for the electronic permittivity, at 0 K, in its magnetic order", "program": "dft", "known_error": "In our tests of this method on magnetic insulators in which HSE06 gave a value, most of them with a U, the electronic permittivity was typically 5% from the measured one (12 crystals, whose mean errors reached 10%), and the static one typically 7% (15, many measured at room temperature, whose mean errors reached 21%)."}, "notes": ["Perturbation theory here doesn't take r²SCAN with spin, so the electronic permittivity is HSE06's, on the same structure.", "The indices and the reflectance, at normal incidence, hold well below the gap and above the vibrations, and the polarisability is by Clausius and Mossotti's relation. A single permittivity is a mean over directions, and the single index and the reflectance follow from the mean electronic permittivity. The principal indices are listed lowest first, and the birefringence is their spread.", "Tensors have x along a and y in the plane of a and b, and a Born tensor is that of the atom at its site's listed position, with a row for each direction of the field. An element's sites are numbered in the structure's order.", "The listed frequencies are harmonic, at Γ and transverse, with each degenerate set given once. Stability away from Γ wasn't calculated.", "The remaining notes are on the crystal's structure and ground state.", "In our tests on five chlorides and bromides, the gap in r²SCAN with a U was up to 1.5 eV too narrow. We have tested no fluoride, whose gap may be several eV too narrow.", "r²SCAN+U can choose the wrong magnetic order, or give one to a crystal that really has none."], "caution": "The crystal's structure or ground state is in some doubt; see the notes after the results.", "values": {"static_permittivity": 8.12, "electronic_permittivity": 2.12, "ionic_permittivity": 5.99, "refractive_index": 1.46, "principal_refractive_indices": [1.451, 1.451, 1.469], "birefringence": 0.019, "reflectance_below_the_gap": 0.035, "electronic_polarisability_Å3_per_formula_unit": 8.02, "static_permittivity_tensor": [[5.91, 0, -0.35], [0, 5.75, 0], [-0.35, 0, 12.7]], "electronic_permittivity_tensor": [[2.12, 0, 0.03], [0, 2.11, 0], [0.03, 0, 2.14]], "born_charges_e": [{"site": "Na", "mean": 1.09, "tensor": [[1.11, 0, 0.01], [0.05, 1.04, 0.02], [0, 0.02, 1.1]]}, {"site": "Sr", "mean": 2.52, "tensor": [[2.5, 0.03, 0.12], [-0.12, 2.62, 0.02], [0.09, -0.04, 2.46]]}, {"site": "Cr", "mean": 2.95, "tensor": [[2.95, 0.07, 0.07], [0.08, 2.78, 0.01], [0.1, 0.03, 3.12]]}, {"site": "F1", "mean": -1.11, "tensor": [[-1.29, 0.03, 0.46], [0.02, -0.86, 0.19], [0.44, 0.16, -1.18]]}, {"site": "F2", "mean": -1.12, "tensor": [[-1.28, 0.45, -0.49], [0.41, -1.01, 0.32], [-0.48, 0.35, -1.09]]}, {"site": "F3", "mean": -1.1, "tensor": [[-0.76, 0.09, -0.08], [0.09, -1.47, 0.48], [-0.09, 0.54, -1.08]]}, {"site": "F4", "mean": -1.05, "tensor": [[-0.88, -0.12, -0.25], [-0.12, -1.23, -0.41], [-0.27, -0.41, -1.05]]}, {"site": "F5", "mean": -1.09, "tensor": [[-1.25, 0.28, 0.48], [0.24, -0.86, -0.23], [0.49, -0.23, -1.15]]}, {"site": "F6", "mean": -1.09, "tensor": [[-1.1, 0.09, -0.31], [0.07, -1.02, 0.28], [-0.28, 0.25, -1.14]]}], "infrared_active_frequencies_cm-1": [46, 51, 65, 78, 84, 89, 99, 111, 116, 130, 134, 144, 152, 158, 164, 168, 174, 178, 179, 196, 201, 216, 226, 227, 235, 242, 243, 255, 272, 280, 285, 297, 300, 305, 313, 321, 321, 345, 350, 437, 441, 462, 463, 515, 516, 523, 537, 544, 553, 564, 596], "permittivity_that_each_adds": [0.0, 0.76, 0.05, 0.42, 1.06, 0.06, 0.03, 0.01, 0.62, 0.27, 0.32, 0.01, 0.0, 0.36, 0.14, 0.07, 0.33, 0.17, 0.05, 0.01, 0.03, 0.07, 0.08, 0.02, 0.06, 0.05, 0.02, 0.03, 0.0, 0.0, 0.01, 0.0, 0.01, 0.02, 0.01, 0.04, 0.08, 0.02, 0.0, 0.01, 0.01, 0.04, 0.0, 0.24, 0.13, 0.02, 0.18, 0.03, 0.0, 0.06, 0.0], "other_optical_frequencies_cm-1": [39, 44, 56, 63, 77, 80, 86, 96, 100, 108, 118, 121, 132, 134, 143, 154, 154, 164, 175, 177, 199, 201, 208, 220, 227, 234, 237, 240, 249, 254, 268, 269, 285, 286, 292, 305, 307, 308, 312, 320, 334, 348, 444, 448, 453, 457, 510, 521, 539, 544, 552, 564, 580, 624], "highest_polar_longitudinal_frequency_cm-1": 629}, "structure": {"cell": {"a": 5.566, "b": 9.248, "c": 9.6, "beta": 93.34}, "sites": [["Na", "4e", 0.2232, 0.0458, 0.3956], ["Sr", "4e", 0.2648, 0.6728, 0.5106], ["Cr", "4e", 0.2679, 0.0801, 0.7353], ["F", "4e", 0.0326, 0.0225, 0.8621], ["F", "4e", 0.0232, 0.1802, 0.6283], ["F", "4e", 0.1832, 0.5879, 0.124], ["F", "4e", 0.3554, 0.2384, 0.8516], ["F", "4e", 0.4976, 0.6297, 0.8939], ["F", "4e", 0.4946, 0.0257, 0.1517]], "relaxed_in": "r²SCAN+U (U = 1 eV on Cr)", "starting_structure": "a measured one from the Crystallography Open Database"}, "ground_state": {"method": "r²SCAN+U", "program": "dft", "energy_above_hull_meV_per_atom": 0, "magnetic_order": "ferromagnetic", "kind_of_order_is_decided_in_this_method": false}, "notes_on_the_results": {"notes": ["Of the 5.99 that the ions add to the mean permittivity, 1.06 comes from the vibration at 84 cm⁻¹ (kinetic energy 45% F, 30% Na and 24% Sr), 0.76 from that at 51 cm⁻¹ (81% F and 16% Na) and 0.62 from that at 116 cm⁻¹ (56% Sr and 33% F). The polar vibrations' mean frequency, weighted by what each adds and taken over inverse squares, is 95 cm⁻¹.", "The lowest optical vibration's kinetic energy is 59% F and 32% Na, and the highest one's 59% F and 41% Cr.", "The structure's symmetry forbids piezoelectricity.", "For comparison, the crystal was relaxed again and calculated wholly in PBEsol, with a U of 2.8 eV on Cr. Its volume there is the same. Its gap on the k-mesh is then 3.69 eV. That gives a mean electronic permittivity of 2.31 and a static one of 8.66, with the lowest vibration at 47 cm⁻¹. That relaxation, and any run in PBEsol with phonons or Berry phases, count in this record's times, but not in its values.", "The remaining notes are on the crystal's structure and ground state.", "The magnetic order is undecided, since the lowest states are too close to rank with confidence.", "The gap depends on the order: in r²SCAN+U and on the same k-points, another state, with opposed spins and no net moment, has a gap that is 0.08 eV wider."]}, "run_times": {"this_property": ["r²SCAN+U finite-difference Γ-point phonons with their ground state (36 atoms, 24 k-points, spin-polarised): 22 min on 16 vCPUs (Intel Xeon).", "r²SCAN+U single point with Berry-phase polarisation, 55 runs (36 atoms, 36 k-points, spin-polarised): 16 to 86 s each on 16 vCPUs, summing to 49 min.", "HSE06 single point (36 atoms, 6 k-points, spin-polarised): 59 s on 16 vCPUs (Intel Xeon).", "HSE06 DFPT permittivity and Born charges with their ground state (36 atoms, 6 k-points, further k-points of its own for the field's response, spin-polarised): 7.4 min on 32 vCPUs (Intel Xeon).", "PBEsol+U single point, 2 runs (36 atoms, spin-polarised): 16 s (24 k-points) and 35 s (90 k-points) on 16 vCPUs (AMD EPYC).", "PBEsol+U relaxation (36 atoms, 24 k-points, spin-polarised, 5 steps): 19 s on 16 vCPUs (AMD EPYC).", "PBEsol+U single point with band energies, 2 runs (36 atoms, 90 k-points, spin-polarised): 48 s (bands at 26 k-points) and 76 s (bands at 79 k-points) on 16 vCPUs (AMD EPYC).", "PBEsol+U DFPT Γ-point phonons, permittivity and Born charges with their ground state (36 atoms, 24 k-points, further k-points of its own for the field's response, spin-polarised): 3.6 min on 16 vCPUs (AMD EPYC).", "Together these used 25 vCPU-hours."]}}